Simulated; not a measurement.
{"formula": "Sc3IrGa2Al3", "space_group": "P-62m", "property": "electric field gradients and quadrupole couplings", "method": {"name": "r²SCAN", "program": "dft", "known_error": "These runs use's own PAW data, which differ from the ground state's."}, "notes": ["The gradients are for atoms at rest. Vzz is the tensor's principal value of largest size. A coupling is the size of eQVzz/h, for the isotope's tabulated quadrupole moment Q (Stone, IAEA, INDC(NDS)-0833, 2021).", "Spin–orbit coupling is left out, which can move the gradients at and beside Ir. In our tests it moved some heavy elements' by next to nothing, and Bi's in Bi₂Se₃ by over half."], "caution": "Some of these results are doubtful; see the notes after them.", "structure": {"cell": {"a": 6.656, "c": 4.118}, "sites": [["Sc", "3f", 0.4191, 0, 0], ["Ir", "1a", 0, 0, 0], ["Ga", "2d", "1/3", "2/3", 0.5], ["Al", "3g", 0.7635, 0, 0.5]], "relaxed_in": "r²SCAN", "starting_structure": "a guess, made by putting other elements into another crystal's structure, and relaxing or resizing it with learned potentials"}, "values": {"sites": {"Sc": {"Vzz_1e21_V_per_m2": 1.5, "asymmetry": 0.2, "isotope": "45Sc", "quadrupole_coupling_size_MHz": 7.96, "highest_NQR_line_MHz": 1.7}, "Ir": {"Vzz_1e21_V_per_m2": -9.3, "asymmetry": 0.0, "Vzz_axis": "along c", "isotope": "191Ir", "quadrupole_coupling_size_MHz": 183, "highest_NQR_line_MHz": 91.7}, "Ga": {"Vzz_1e21_V_per_m2": -4.53, "asymmetry": 0.0, "isotope": "69Ga", "quadrupole_coupling_size_MHz": 18.7, "highest_NQR_line_MHz": 9.36}, "Al": {"Vzz_1e21_V_per_m2": -2.19, "asymmetry": 0.6, "isotope": "27Al", "quadrupole_coupling_size_MHz": 7.77, "highest_NQR_line_MHz": 2.2}}}, "ground_state": {"method": "r²SCAN", "program": "dft", "energy_above_hull_meV_per_atom": 0, "magnetic_order": "none"}, "notes_on_the_results": {"notes": ["By Löwdin's projections in the DFT code, Ir's d orbitals hold 8.17 electrons, and dxy + dx²−y² − (dxz + dyz)/2 − dz² is +0.06, with z along the axis of Vzz. These counts move charge from anions to cations, so they compare only between sites with like neighbours, and to about 0.03 electron. A positive imbalance makes Vzz more positive, but uneven p orbitals, which aren't counted, often outweigh it.", "The gradient at Ir is less sure than the known error says.", "At Sc, Ga and Al, a coarser mesh of k-points may change the gradient by up to a quarter, or by 0.04 × 10²¹ V/m² where it is small."]}, "run_times": {"this_property": ["r²SCAN single point with electric field gradients (9 atoms, 2,940 k-points): 97 s on 4 vCPUs (Intel Xeon).", "r²SCAN single point with electric field gradients on a coarser k-mesh as a check (9 atoms, 1,600 k-points): 45 s on 4 vCPUs (Intel Xeon).", "r²SCAN single point (9 atoms, 768 k-points): 24 s on 4 vCPUs (AMD EPYC).", "Together these used 11 vCPU-minutes."]}}